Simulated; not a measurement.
{"formula": "SrCu2Ga", "space_group": "P6_3/mmc", "property": "plasma frequency and Fermi velocity", "method": {"name": "r²SCAN", "program": "The DFT code and BoltzTraP2 26.3.1", "known_error": "In our tests on 28 metals, its plasma frequencies missed the measured ones by 13% in the median and were mostly too high, most of all in the magnets Fe and FeSn, at 1.7 and 2.6 times the measured."}, "notes": ["BoltzTraP2 interpolated the bands from 260 irreducible k-points. The sums over the Fermi surface are at 300 K, without spin–orbit coupling. The plasma frequency is Drude's, unscreened. All electrons are taken to have one mean free path λ, which isn't calculated. Correlations that make electrons heavier are left out."], "values": {"plasma_frequency_eV": 5.69, "rms_fermi_velocity_1e5_m_per_s": 8.03, "resistivity_times_mean_free_path_1e-16_ohm_m2": 13.4, "lowest_plasma_frequency_eV": 2.38, "highest_plasma_frequency_eV": 6.76, "resistivity_times_mean_free_path_along_best_axis_1e-16_ohm_m2": 9.85, "resistivity_times_mean_free_path_along_worst_axis_1e-16_ohm_m2": 48.6}, "structure": {"cell": {"a": 4.237, "c": 10.663}, "sites": [["Sr", "2c", "1/3", "2/3", 0.25], ["Cu", "4f", "1/3", "2/3", 0.5324], ["Ga", "2a", 0, 0, 0]], "relaxed_in": "r²SCAN", "starting_structure": "a calculated one from the Alexandria database"}, "ground_state": {"method": "r²SCAN", "program": "dft", "energy_above_hull_meV_per_atom": 0, "magnetic_order": "none"}, "notes_on_the_results": {"notes": ["The plasma frequency is 6.76 eV in the ab plane and 2.38 along c, with a root mean square of 5.69. On their own k-mesh, these sums have 0.40 states per eV and atom at the Fermi level.", "The resistivity times λ is 9.85 × 10⁻¹⁶ Ω m² in the ab plane and 48.6 along c, with a harmonic mean of 13.4."]}, "run_times": {"this_property": ["r²SCAN single point with band energies, 2 runs (8 atoms, 324 k-points): 16 s (bands at 48 k-points) and 23 s (bands at 120 k-points) on 4 vCPUs (AMD EPYC).", "r²SCAN single point with band energies, 3 runs (8 atoms, 324 k-points): from 8 s (bands at 260 k-points) to 14 s (bands at 320 k-points) on 16 vCPUs (AMD EPYC), summing to 33 s.", "BoltzTraP2, band interpolation and Boltzmann transport, 3 runs (8 atoms): from 13 s (6 bands, 260 irreducible k-points) to 15 s (5 bands, 48 irreducible k-points) on 4 vCPUs (AMD EPYC), summing to 42 s.", "Together these used 14 vCPU-minutes."]}}